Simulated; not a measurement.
{"formula": "Cu2NiS3", "space_group": "Cc", "property": "electric field gradients and quadrupole couplings", "method": {"name": "r²SCAN", "program": "our DFT code", "known_error": "In our tests on 74 crystals, none a known magnet or with a U, 83 quadrupole couplings lay typically 10% from the measured ones, but small ones can be far off, and in four salts with nearly degenerate d orbitals Fe's Mössbauer splittings were mostly 1.6 to 3 times too large."}, "notes": ["The gradients are for atoms at rest. Vzz is the tensor's principal value of largest size. A coupling is the size of eQVzz/h, for the isotope's tabulated quadrupole moment Q (Stone, IAEA, INDC(NDS)-0833, 2021). A site's number counts its element's sites in the structure's order.", "The gradient at Ni is less sure than the known error says. In our repeats of gradients over 0.3 × 10²¹ V/m² that passed our other checks, our DFT code's and VASP's sizes differed by over a quarter at 17 of 48 sites of Ni and 12 of 44 of Ir, against 4% of all others.", "The remaining notes are on the crystal's structure and ground state.", "Without a U, r²SCAN can turn an insulating sulfide or selenide with moments into a metal, as r²SCAN did GaV₄S₈ in our tests, though most such metals had no gap in HSE06 either.", "r²SCAN can give a metal moments that are too large, or that the real one lacks, and can choose the wrong order."], "caution": "Some of these results are doubtful; see the notes after them.", "values": {"sites": {"Cu1": {"Vzz_1e21_V_per_m2": -0.65, "asymmetry": 0.2, "isotope": "63Cu", "quadrupole_coupling_size_MHz": 3.45, "highest_NQR_line_MHz": 1.73}, "Cu2": {"Vzz_1e21_V_per_m2": -0.38, "asymmetry": 0.99, "isotope": "63Cu", "quadrupole_coupling_size_MHz": 2.0, "highest_NQR_line_MHz": 1.15}, "Ni": {"Vzz_1e21_V_per_m2": -0.7, "asymmetry": 0.57, "isotope": "61Ni", "quadrupole_coupling_size_MHz": 2.73, "highest_NQR_line_MHz": 1.44}, "S1": {"Vzz_1e21_V_per_m2": 2.21, "asymmetry": 0.94, "isotope": "33S", "quadrupole_coupling_size_MHz": 3.71, "highest_NQR_line_MHz": 2.11}, "S2": {"Vzz_1e21_V_per_m2": 2.16, "asymmetry": 0.17, "isotope": "33S", "quadrupole_coupling_size_MHz": 3.63, "highest_NQR_line_MHz": 1.82}, "S3": {"Vzz_1e21_V_per_m2": 2.12, "asymmetry": 0.54, "isotope": "33S", "quadrupole_coupling_size_MHz": 3.56, "highest_NQR_line_MHz": 1.86}}}, "structure": {"cell": {"a": 6.277, "b": 10.928, "c": 6.276, "beta": 109.17}, "sites": [["Cu", "4a", 0, 0.0838, 0], ["Cu", "4a", 0.0014, 0.2503, 0.501], ["Ni", "4a", -0.0001, 0.4163, 0.004], ["S", "4a", 0.1203, 0.4219, 0.3719], ["S", "4a", 0.1226, 0.2548, 0.88], ["S", "4a", 0.1331, 0.0838, 0.3788]], "relaxed_in": "r²SCAN", "starting_structure": "a calculated one from the Alexandria database"}, "ground_state": {"method": "r²SCAN", "program": "our DFT code", "energy_above_hull_meV_per_atom": 22, "magnetic_order": "antiferromagnetic"}, "notes_on_the_results": {"notes": ["At Cu1, a coarser mesh of k-points changes the gradient by 6%.", "At Cu2, a coarser mesh of k-points changes the gradient by 6%.", "By Löwdin's projections, Cu1's d orbitals hold 9.61 electrons, and dxy + dx²−y² − (dxz + dyz)/2 − dz² is 0.00, with z along the axis of Vzz; Cu2's d orbitals hold 9.61 electrons, and dxy + dx²−y² − (dxz + dyz)/2 − dz² is 0.00, with z along the axis of Vzz. These counts move charge from anions to cations, so they compare only between sites with like neighbours, and to about 0.03 electron. A positive imbalance makes Vzz more positive, but uneven p orbitals, which aren't counted, often outweigh it.", "At Ni, S1, S2 and S3, a coarser mesh of k-points may change the gradient by up to a quarter, or by 0.04 × 10²¹ V/m² where it is small.", "The gradients are those of the magnetic state, whose order, uneven filling of the orbitals or slight distortion can give a site a gradient or an asymmetry that the structure's symmetry forbids. Where it makes a site's atoms differ, the largest is given. Vzz runs from −0.70 to −0.49 at Ni, from +2.09 to +2.21 at S1, from +1.71 to +2.16 at S2 and from +2.00 to +2.12 at S3. An NQR line leaves out the hyperfine field of that order, which would split it.", "Where the asymmetry is near 1, Vzz's sign and axis say little.", "The remaining notes are on the crystal's structure and ground state.", "In its magnetic order, a distortion shifts atoms by up to 0.01 Å, which is averaged out in the structure that is given."]}, "run_times": {"this_property": ["Our DFT code, r²SCAN single point with electric field gradients, 2 runs (24 atoms, spin-polarised): 7.5 min (256 k-points) and 17 min (480 k-points) on 16 vCPUs (AMD EPYC).", "Our DFT code, r²SCAN single point (24 atoms, 256 k-points, spin-polarised): 9.1 min on 16 vCPUs (AMD EPYC).", "Together these used 8.8 vCPU-hours."]}}